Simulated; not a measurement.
{"formula": "C15H12N6OPbS2", "space_group": "P-1", "property": "electric field gradients and quadrupole couplings", "method": {"name": "r²SCAN+rVV10", "program": "dft", "known_error": "In our tests on 74 crystals, 83 quadrupole couplings of various elements lay typically 10% from the measured ones, and within 25% four times in five, though small ones can be far off."}, "notes": ["The gradients are for atoms at rest. Vzz is the tensor's principal value of largest size. A coupling is the size of eQVzz/h, for the isotope's tabulated quadrupole moment Q (Stone, IAEA, INDC(NDS)-0833, 2021). A site's number counts its element's sites in the structure's order.", "Spin–orbit coupling is left out, which can move the gradients at and beside Pb. In our tests it moved some heavy elements' by next to nothing, and Bi's in Bi₂Se₃ by over half.", "We haven't compared a gradient at Pb with measurement, so the known error doesn't cover it.", "Our tests had no ²H, and no ¹⁴N in a molecule. Where water or a CH₃, NH₃ or NH₄ group turns, a measured coupling is an average, and can be far smaller.", "The remaining notes are on the crystal's structure and ground state.", "The gap in r²SCAN+rVV10 is typically 20 to 30% too narrow, by our tests."], "caution": "Some of these results are doubtful; see the notes after them.", "structure": {"cell": {"a": 8.81, "b": 8.954, "c": 10.921, "alpha": 84.27, "beta": 89.14, "gamma": 84.11}, "sites": [["Pb", "2i", 0.1286, 0.288, 0.2104], ["C", "2i", 0.0249, 0.8872, 0.1745], ["C", "2i", 0.0423, 0.167, 0.9247], ["C", "2i", 0.0731, 0.0671, 0.7229], ["C", "2i", 0.1072, 0.7607, 0.5469], ["C", "2i", 0.1579, 0.5896, 0.386], ["C", "2i", 0.1784, 0.4763, 0.8887], ["C", "2i", 0.1818, 0.898, 0.1696], ["C", "2i", 0.1864, 0.8, 0.9739], ["C", "2i", 0.1956, 0.1629, 0.6785], ["C", "2i", 0.2143, 0.6924, 0.4574], ["C", "2i", 0.2638, 0.8527, 0.068], ["C", "2i", 0.3686, 0.7149, 0.4469], ["C", "2i", 0.3916, 0.5374, 0.2957], ["C", "2i", 0.4084, 0.0972, 0.3439], ["C", "2i", 0.4575, 0.6366, 0.3636], ["O", "2i", -0.0051, 0.6949, 0.5831], ["N", "2i", 0.0356, 0.7918, 0.9769], ["N", "2i", 0.0472, 0.9424, 0.6809], ["N", "2i", 0.0768, 0.5165, 0.8199], ["N", "2i", 0.1376, 0.8921, 0.5878], ["N", "2i", 0.2443, 0.5131, 0.3075], ["N", "2i", 0.3316, 0.0627, 0.4291], ["H", "2i", 0.0395, 0.5674, 0.3936], ["H", "2i", 0.1645, 0.1745, 0.926], ["H", "2i", 0.1872, 0.1929, 0.5793], ["H", "2i", 0.1871, 0.2659, 0.7244], ["H", "2i", 0.2175, 0.956, 0.5427], ["H", "2i", 0.2382, 0.9371, 0.2461], ["H", "2i", 0.246, 0.7634, 0.8929], ["H", "2i", 0.308, 0.1002, 0.6955], ["H", "2i", 0.3862, 0.8573, 0.0619], ["H", "2i", 0.4189, 0.7899, 0.5029], ["H", "2i", 0.4221, 0.3502, 0.6474], ["H", "2i", 0.4586, 0.4734, 0.2309], ["S", "2i", 0.3193, 0.4156, 0.9797], ["S", "2i", 0.5062, 0.1472, 0.2215]], "relaxed_in": "r²SCAN+rVV10", "starting_structure": "a measured one from the Crystallography Open Database"}, "values": {"sites": {"Pb": {"Vzz_1e21_V_per_m2": -12.4, "asymmetry": 0.61}, "C1": {"Vzz_1e21_V_per_m2": 2.38, "asymmetry": 0.46}, "C2": {"Vzz_1e21_V_per_m2": 3.03, "asymmetry": 0.62}, "C3": {"Vzz_1e21_V_per_m2": 2.92, "asymmetry": 0.34}, "C4": {"Vzz_1e21_V_per_m2": 3.14, "asymmetry": 0.56}, "C5": {"Vzz_1e21_V_per_m2": 3.58, "asymmetry": 0.64}, "C6": {"Vzz_1e21_V_per_m2": -3.52, "asymmetry": 0.07}, "C7": {"Vzz_1e21_V_per_m2": 3.75, "asymmetry": 0.12}, "C8": {"Vzz_1e21_V_per_m2": 3.16, "asymmetry": 0.72}, "C9": {"Vzz_1e21_V_per_m2": 1.26, "asymmetry": 0.31}, "C10": {"Vzz_1e21_V_per_m2": 2.0, "asymmetry": 0.74}, "C11": {"Vzz_1e21_V_per_m2": 3.09, "asymmetry": 0.01}, "C12": {"Vzz_1e21_V_per_m2": 4.17, "asymmetry": 0.14}, "C13": {"Vzz_1e21_V_per_m2": 3.6, "asymmetry": 0.68}, "C14": {"Vzz_1e21_V_per_m2": -3.24, "asymmetry": 0.01}, "C15": {"Vzz_1e21_V_per_m2": 2.9, "asymmetry": 0.05}, "O": {"Vzz_1e21_V_per_m2": -13.7, "asymmetry": 0.48, "isotope": "17O", "quadrupole_coupling_size_MHz": 8.47, "highest_NQR_line_MHz": 2.44}, "N1": {"Vzz_1e21_V_per_m2": -8.09, "asymmetry": 0.26, "Vzz_axis": "at 59° to its shortest bond (to C)", "isotope": "14N", "quadrupole_coupling_size_MHz": 4.0, "highest_NQR_line_MHz": 3.26}, "N2": {"Vzz_1e21_V_per_m2": -9.42, "asymmetry": 0.62, "Vzz_axis": "at 43° to its shortest bond (to C)", "isotope": "14N", "quadrupole_coupling_size_MHz": 4.66, "highest_NQR_line_MHz": 4.21}, "N3": {"Vzz_1e21_V_per_m2": -3.18, "asymmetry": 0.09, "Vzz_axis": "towards a neighbouring C", "isotope": "14N", "quadrupole_coupling_size_MHz": 1.57, "highest_NQR_line_MHz": 1.22}, "N4": {"Vzz_1e21_V_per_m2": -7.5, "asymmetry": 0.86, "Vzz_axis": "at 89° to the line to its nearest atom, an H", "isotope": "14N", "quadrupole_coupling_size_MHz": 3.71, "highest_NQR_line_MHz": 3.58}, "N5": {"Vzz_1e21_V_per_m2": -7.85, "asymmetry": 0.25, "Vzz_axis": "at 59° to its shortest bond (to C)", "isotope": "14N", "quadrupole_coupling_size_MHz": 3.88, "highest_NQR_line_MHz": 3.15}, "N6": {"Vzz_1e21_V_per_m2": -4.45, "asymmetry": 0.07, "Vzz_axis": "towards a neighbouring C", "isotope": "14N", "quadrupole_coupling_size_MHz": 2.2, "highest_NQR_line_MHz": 1.69}, "H1": {"Vzz_1e21_V_per_m2": 2.77, "asymmetry": 0.06, "isotope": "2H", "quadrupole_coupling_size_MHz": 0.192, "highest_NQR_line_MHz": 0.147}, "H2": {"Vzz_1e21_V_per_m2": 2.72, "asymmetry": 0.09, "isotope": "2H", "quadrupole_coupling_size_MHz": 0.188, "highest_NQR_line_MHz": 0.145}, "H3": {"Vzz_1e21_V_per_m2": 2.68, "asymmetry": 0.06, "isotope": "2H", "quadrupole_coupling_size_MHz": 0.185, "highest_NQR_line_MHz": 0.142}, "H4": {"Vzz_1e21_V_per_m2": 2.77, "asymmetry": 0.06, "isotope": "2H", "quadrupole_coupling_size_MHz": 0.191, "highest_NQR_line_MHz": 0.146}, "H5": {"Vzz_1e21_V_per_m2": 2.46, "asymmetry": 0.27, "isotope": "2H", "quadrupole_coupling_size_MHz": 0.17, "highest_NQR_line_MHz": 0.139}, "H6": {"Vzz_1e21_V_per_m2": 2.77, "asymmetry": 0.03, "isotope": "2H", "quadrupole_coupling_size_MHz": 0.192, "highest_NQR_line_MHz": 0.145}, "H7": {"Vzz_1e21_V_per_m2": 2.79, "asymmetry": 0.08, "isotope": "2H", "quadrupole_coupling_size_MHz": 0.193, "highest_NQR_line_MHz": 0.149}, "H8": {"Vzz_1e21_V_per_m2": 2.65, "asymmetry": 0.04, "isotope": "2H", "quadrupole_coupling_size_MHz": 0.183, "highest_NQR_line_MHz": 0.139}, "H9": {"Vzz_1e21_V_per_m2": 2.85, "asymmetry": 0.06, "isotope": "2H", "quadrupole_coupling_size_MHz": 0.197, "highest_NQR_line_MHz": 0.151}, "H10": {"Vzz_1e21_V_per_m2": 2.78, "asymmetry": 0.06, "isotope": "2H", "quadrupole_coupling_size_MHz": 0.192, "highest_NQR_line_MHz": 0.147}, "H11": {"Vzz_1e21_V_per_m2": 2.9, "asymmetry": 0.06, "isotope": "2H", "quadrupole_coupling_size_MHz": 0.201, "highest_NQR_line_MHz": 0.153}, "H12": {"Vzz_1e21_V_per_m2": 2.74, "asymmetry": 0.08, "isotope": "2H", "quadrupole_coupling_size_MHz": 0.19, "highest_NQR_line_MHz": 0.146}, "S1": {"Vzz_1e21_V_per_m2": 19.7, "asymmetry": 0.12, "isotope": "33S", "quadrupole_coupling_size_MHz": 33.1, "highest_NQR_line_MHz": 16.6}, "S2": {"Vzz_1e21_V_per_m2": 21.0, "asymmetry": 0.04, "isotope": "33S", "quadrupole_coupling_size_MHz": 35.3, "highest_NQR_line_MHz": 17.7}}}, "ground_state": {"method": "r²SCAN+rVV10", "program": "dft", "energy_above_hull_meV_per_atom": 252, "magnetic_order": "none"}, "notes_on_the_results": {"notes": ["By Löwdin's projections, N1's p orbital along the axis of Vzz holds 1.55 electrons, and the two across it 1.17 each on average; N2's p orbital along the axis of Vzz holds 1.53 electrons, and the two across it 1.12 each on average; N5's p orbital along the axis of Vzz holds 1.54 electrons, and the two across it 1.17 each on average. These counts move charge from anions to cations, so they compare only between sites with like neighbours, and to about 0.03 electron. In our tests such counts followed large changes of a gradient, but not always those of about 10%.", "Where the asymmetry is near 1, Vzz's sign and axis say little."]}, "run_times": {"this_property": ["r²SCAN+rVV10 single point with electric field gradients (74 atoms, 60 k-points): 48 s on 16 vCPUs (AMD EPYC).", "r²SCAN+rVV10 single point (74 atoms, 60 k-points): 65 s on 16 vCPUs (AMD EPYC).", "Together these used 30 vCPU-minutes."]}}